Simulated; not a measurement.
{"formula": "LiFeBr4", "space_group": "I-4", "property": "band gap", "method": {"name": "HSE06, without phonons or spin–orbit coupling", "program": "dft", "known_error": "In our tests on 44 magnetic insulators of 3d metals, HSE06 missed the measured gap, mostly an edge of absorption, by 0.7 eV on average, and was usually too wide."}, "notes": ["Whether the gap is direct is judged in the zone of the magnetic cell, which is twice as large as the crystal's primitive cell and folds its bands.", "Excitations within a partly filled d shell can absorb light far below this gap.", "The remaining notes are on the crystal's structure and ground state.", "r²SCAN+U+rVV10 can choose the wrong magnetic order, or give one to a crystal that really has none."], "caution": "The crystal's structure or ground state is in some doubt; see the notes after the results.", "structure": {"cell": {"a": 5.712, "c": 10.882}, "sites": [["Li", "2a", 0, 0, 0], ["Fe", "2c", 0, 0.5, 0.25], ["Br", "8g", 0.2505, 0.2688, 0.1276]], "relaxed_in": "r²SCAN+U+rVV10 (U = 2.5 eV on Fe)", "starting_structure": "a calculated one from the Open Quantum Materials Database"}, "values": {"band_gap_eV": 2.99, "gap_type": "indirect", "least_direct_gap_eV": 3.03, "sizes_of_the_largest_moments_within_atomic_spheres_μB": {"Fe": 3.94, "Br": 0.13}}, "ground_state": {"method": "r²SCAN+U+rVV10", "program": "dft", "energy_above_hull_meV_per_atom": 32, "band_gap_eV": 2.17, "magnetic_order": "antiferromagnetic"}, "notes_on_the_results": {"notes": ["The remaining notes are on the crystal's structure and ground state.", "Another structure of this formula, one from the Materials Project in space group P2_1/c, lies 9 meV per atom below the crystal."]}, "run_times": {"this_property": ["HSE06 single point with band energies (12 atoms, 24 k-points, bands at 7 k-points, spin-polarised): 89 s on 16 vCPUs (Intel Xeon)."]}}